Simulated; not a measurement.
{"formula": "Mg7Ga3", "space_group": "C2/m", "property": "plasma frequency and Fermi velocity", "method": {"name": "r²SCAN", "program": "The DFT code and BoltzTraP2 26.3.1", "known_error": "In our tests on 28 metals, its plasma frequencies missed the measured ones by 13% in the median and were mostly too high, most of all in the magnets Fe and FeSn, at 1.7 and 2.6 times the measured."}, "notes": ["BoltzTraP2 interpolated the bands from 6388 irreducible k-points. The sums over the Fermi surface are at 300 K, without spin–orbit coupling. The plasma frequency is Drude's, unscreened. All electrons are taken to have one mean free path λ, which isn't calculated. Correlations that make electrons heavier are left out."], "values": {"plasma_frequency_eV": 6.04, "rms_fermi_velocity_1e5_m_per_s": 8.9, "resistivity_times_mean_free_path_1e-16_ohm_m2": 12.8, "lowest_plasma_frequency_eV": 5.73, "highest_plasma_frequency_eV": 6.42, "resistivity_times_mean_free_path_along_best_axis_1e-16_ohm_m2": 11.4, "resistivity_times_mean_free_path_along_worst_axis_1e-16_ohm_m2": 14.2}, "structure": {"cell": {"a": 15.047, "b": 4.494, "c": 6.085, "beta": 103.85}, "sites": [["Mg", "2a", 0, 0, 0], ["Mg", "4i", 0.2053, 0, 0.6521], ["Mg", "4i", 0.3759, 0, 0.1154], ["Mg", "4i", 0.4139, 0, 0.6457], ["Ga", "2c", 0, 0, 0.5], ["Ga", "4i", 0.189, 0, 0.1721]], "relaxed_in": "r²SCAN", "starting_structure": "a calculated one from the Alexandria database"}, "ground_state": {"method": "r²SCAN", "program": "dft", "energy_above_hull_meV_per_atom": 42, "magnetic_order": "none"}, "notes_on_the_results": {"notes": ["The plasma frequency is 6.42 eV at 27° from [10−1], 5.93 at 20° from [101] and 5.73 along b, with a root mean square of 6.04. On their own k-mesh, these sums have 0.35 states per eV and atom at the Fermi level.", "The resistivity times λ is 11.4 × 10⁻¹⁶ Ω m² at 25° from c, 13.1 at 16° from [101] and 14.2 along b, with a harmonic mean of 12.8."]}, "run_times": {"this_property": ["r²SCAN single point with band energies, 11 runs (10 atoms, 243 k-points): from 7 s (bands at 109 k-points) to 46 s (bands at 2,300 k-points) on 16 vCPUs (AMD EPYC), summing to 4.0 min.", "BoltzTraP2, band interpolation and Boltzmann transport, 4 runs (10 atoms): from 12 s (7 bands, 109 irreducible k-points) to 30 s (8 bands, 2,300 irreducible k-points) on 4 vCPUs (AMD EPYC), summing to 68 s.", "BoltzTraP2, band interpolation and Boltzmann transport (10 atoms, 8 bands, 6,388 irreducible k-points): 2.9 min on 32 vCPUs (AMD EPYC).", "Together these used 2.7 vCPU-hours."]}}